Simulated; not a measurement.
{"material": "amorphous SiO₂/largely crystalline HfO₂ with an oxide layer of 50% Al and 50% Ca", "family": "dipole layers between amorphous silica and largely crystalline hafnia", "design": {"dopant": "Ca", "codopant": "Al", "share": 50}, "added_cations_1e14_per_cm2": {"Al": 3.63, "Ca": 3.63}, "method": "Learned potentials made this structure. NEP89 quenched the two films, and PET-MAD relaxed them, and then, with every mass set to 25 u, melted the middle of the stack at 5000 K, held it at 3200 K for 4.5 ps, cooled it to 1400 K in 9 ps and then to 100 K, and relaxed it. r²SCAN at 500 eV (PAW, Γ point, dipole correction) then relaxed it for up to 12 steps, towards 0.12 eV/Å. Atoms tagged 0 stayed where the potentials put them, and those tagged 2 moved as one body. The undoped stacks' and crystalline oxides' values were calculated beforehand in the DFT code, with the same PAW files. A threshold shift is the vacuum step of a blank, which is the same stack with a layer of HfO₂, less this stack's.", "check_against_measurements": "This method missed its check: for six elements, differences between mean shifts were 0.32 V off, where 0.25 was allowed and predicting no change gives 0.44. That supports a large change's direction, and not its size. The other quantities are unchecked. Measured with Al alone, in other stacks: +40 mV for each 10¹⁴/cm² (Suarez-Segovia et al., IEEE Electron Device Letters), and +0.12 V for 0.56 nm of its oxide (Zheng et al., IEEE Transactions on Electron Devices, 2022). No measured shift was compared for Ca.", "limits": "There is no silicon channel, gate metal or fixed charge, and the layer was put at the interface by hand. The potentials have no explicit long-range electrostatics. PET-MAD's energies favour large dipoles more than r²SCAN's do, so it probably exaggerates differences between layers. The slab's free faces can set its gap. The melt's height is fixed by an assumed volume for each oxide, which the added thickness mostly repeats.", "note": "This is one small glass. Its step scatters from glass to glass by 0.6 to 1.2 V, depending on the layer, so only the mean of many is a prediction. A state's shares are as the DFT code divides it among the atoms, and another division would give other shares.", "zero_of_the_shifts": "The blank only adds HfO₂ to HfO₂, which should shift nothing, yet its vacuum step lies 0.26 ± 0.05 V from that of the stack with no layer, for an unknown cause. So the zero of these shifts is unsure by about that much, and those from the blank were mostly more negative than the measured ones.", "threshold_shift_of_all_cells_V": {"mean": -0.407, "standard_error": 0.08, "cells": 128, "mean_from_the_stack_with_no_layer": -0.143}, "r2SCAN": {"vacuum_step_hafnia_less_silica_eV": 0.196, "slab_gap_eV": 3.833, "highest_filled_state_shares": {"O": 0.95, "Si": 0.0, "Hf": 0.05, "Ca": 0.0, "Al": 0.0}, "lowest_empty_state_shares": {"O": 0.65, "Si": 0.31, "Hf": 0.01, "Ca": 0.03, "Al": 0.0}, "threshold_shift_V": -1.804, "largest_force_left_eV_per_angstrom": 0.048, "dopants": {"Al": {"effective_coordination_number": 3.92, "oxygen_bond_angstrom": 1.758, "share_of_its_oxygens_on_Si": 0.5, "share_of_its_oxygens_on_Hf": 0.33}, "Ca": {"effective_coordination_number": 4.15, "oxygen_bond_angstrom": 2.283, "share_of_its_oxygens_on_Si": 0.73, "share_of_its_oxygens_on_Hf": 0.4}}, "Si_O_Si_bridges": 40, "oxygens_on_one_Si": 16, "O_O_bonds": 0}, "structure_from_the_learned_potentials": {"cell_angstrom": [10.5, 10.5, 29.0], "elements": "O O O Si O Si O Si O O O Si Si O Si O Si O O Si O O O Si Si O O O Si Si O Si O Si O Si O Si O Si O O Si O Si O O O O Si O O O O O O O O O O Si O Si O Si O O O O O Si O Hf Hf O Hf O O O O O O Hf O Hf Hf O Hf O Hf O O O O O Hf Hf Hf O O Hf O Hf O O O O Hf Hf O O O Hf O O O Hf O O Hf O O O Hf O O O O O O Hf O Hf O O O Hf O O Hf O O Hf O Ca O O O O Al Al O O Al Ca Al O O Ca O O Ca", "tags": "111010011010001111101001000000111001010101100100101101010011110010001110222112122122121111221112111212121121212122121122212221212111212212121221111111111111111111", "positions_angstrom": [[2.642, 5.766, 10.192], [4.035, 4.011, 11.782], [5.038, 0.152, 10.082], [3.048, 6.274, 8.69], [5.918, 5.901, 10.124], [3.704, 4.766, 6.225], [3.866, 1.414, 7.735], [4.087, 2.652, 12.688], [3.841, 1.267, 11.9], [5.513, 8.206, 5.61], [3.496, 6.622, 15.054], [8.765, 9.824, 6.543], [5.03, 0.634, 8.552], [2.208, 0.648, 5.786], [3.037, 10.436, 11.522], [5.422, 2.674, 13.572], [5.642, 7.204, 9.232], [10.309, 8.255, 12.53], [8.459, 1.341, 10.075], [8.962, 6.721, 6.734], [1.722, 9.286, 17.913], [8.94, 5.704, 8.014], [10.147, 10.12, 5.698], [0.614, 9.537, 16.726], [7.987, 1.631, 8.529], [7.657, 6.452, 5.763], [0.04, 3.918, 9.171], [5.44, 9.821, 7.66], [5.764, 9.775, 6.053], [8.961, 4.293, 8.81], [4.028, 9.166, 11.827], [5.49, 9.516, 11.166], [0.619, 1.415, 9.165], [3.611, 1.467, 6.135], [2.461, 5.691, 5.622], [4.764, 6.27, 16.024], [8.666, 0.412, 7.732], [8.976, 1.619, 11.607], [1.766, 6.825, 7.868], [1.095, 10.388, 9.283], [6.324, 6.992, 7.807], [8.049, 4.322, 10.121], [2.606, 4.511, 11.22], [6.371, 1.542, 8.602], [6.106, 6.777, 6.202], [7.892, 2.196, 12.555], [8.414, 3.063, 7.88], [5.112, 5.533, 5.799], [2.55, 10.382, 9.971], [1.471, 6.856, 6.26], [6.213, 8.438, 10.127], [0.166, 9.522, 10.308], [4.819, 0.511, 5.458], [2.213, 4.284, 15.597], [8.879, 8.308, 7.139], [1.578, 4.797, 12.477], [3.632, 4.993, 7.845], [3.628, 3.132, 5.812], [0.672, 0.415, 15.971], [10.313, 2.554, 11.439], [0.264, 9.662, 11.992], [8.289, 6.623, 11.261], [1.202, 9.896, 6.205], [1.726, 8.403, 5.725], [7.222, 5.439, 11.011], [1.096, 9.805, 7.809], [4.09, 7.516, 8.888], [7.354, 10.024, 5.726], [6.752, 4.804, 12.363], [2.139, 3.177, 10.414], [0.648, 2.743, 10.063], [10.402, 6.494, 5.992], [4.118, 9.464, 23.108], [9.375, 9.459, 23.12], [5.265, 0.711, 23.542], [3.093, 9.592, 19.413], [1.676, 5.964, 17.787], [0.339, 2.459, 21.723], [9.407, 7.774, 19.74], [5.59, 5.963, 21.723], [5.261, 4.214, 23.537], [4.242, 7.74, 19.712], [4.114, 5.961, 23.107], [8.121, 2.46, 21.537], [5.633, 0.712, 17.925], [1.456, 0.711, 22.005], [6.932, 4.231, 19.89], [0.322, 7.593, 18.408], [0.24, 2.75, 14.622], [8.216, 5.964, 19.436], [0.342, 9.461, 21.725], [8.116, 5.963, 21.536], [1.817, 0.737, 19.907], [9.431, 4.06, 19.589], [4.224, 4.339, 19.459], [1.451, 7.71, 22.001], [5.738, 4.166, 18.118], [2.97, 2.386, 19.339], [6.952, 7.733, 19.867], [2.825, 0.716, 23.481], [1.691, 6.199, 15.727], [0.018, 7.706, 23.535], [3.159, 6.055, 19.417], [5.26, 7.712, 23.538], [6.555, 9.674, 12.33], [2.85, 2.638, 13.72], [8.079, 0.712, 23.498], [5.727, 7.875, 18.21], [4.115, 2.461, 23.11], [1.577, 2.581, 17.739], [2.864, 5.958, 21.518], [9.414, 0.849, 19.166], [1.452, 4.209, 22.003], [2.87, 9.472, 21.52], [4.388, 2.515, 17.778], [5.596, 9.464, 21.728], [8.228, 2.364, 19.461], [9.694, 5.959, 17.93], [2.821, 4.212, 23.476], [9.373, 2.457, 23.12], [0.336, 5.958, 21.72], [9.806, 3.27, 16.855], [8.076, 7.712, 23.493], [6.706, 4.212, 22.019], [0.018, 4.208, 23.538], [6.945, 2.505, 17.905], [2.868, 2.459, 21.519], [9.502, 0.18, 12.221], [2.822, 7.713, 23.47], [1.717, 4.233, 19.85], [8.402, 9.632, 19.34], [6.812, 5.969, 18.021], [9.37, 5.957, 23.119], [0.059, 5.389, 14.706], [8.075, 4.21, 23.493], [8.125, 9.469, 21.537], [0.394, 4.272, 18.304], [0.022, 0.708, 23.54], [1.686, 7.607, 19.888], [6.71, 0.712, 22.022], [4.258, 0.778, 19.525], [5.595, 2.462, 21.729], [6.705, 7.712, 22.02], [7.018, 9.528, 17.868], [10.048, 6.103, 12.591], [6.951, 0.692, 19.884], [5.426, 0.716, 15.951], [1.691, 10.271, 12.419], [9.752, 9.195, 17.6], [0.587, 2.108, 16.304], [9.52, 3.962, 15.226], [4.243, 6.388, 17.615], [5.274, 4.722, 16.072], [7.015, 3.436, 13.38], [8.33, 8.779, 11.095], [1.554, 3.768, 14.022], [0.8, 8.062, 15.999], [7.939, 3.993, 14.705], [5.943, 9.517, 14.741], [5.782, 7.541, 15.97], [4.466, 9.454, 17.869], [4.235, 2.711, 15.579]]}, "structure_after_r2SCAN": {"cell_angstrom": [10.5, 10.5, 29.0], "elements": "O O O Si O Si O Si O O O Si Si O Si O Si O O Si O O O Si Si O O O Si Si O Si O Si O Si O Si O Si O O Si O Si O O O O Si O O O O O O O O O O Si O Si O Si O O O O O Si O Hf Hf O Hf O O O O O O Hf O Hf Hf O Hf O Hf O O O O O Hf Hf Hf O O Hf O Hf O O O O Hf Hf O O O Hf O O O Hf O O Hf O O O Hf O O O O O O Hf O Hf O O O Hf O O Hf O O Hf O Ca O O O O Al Al O O Al Ca Al O O Ca O O Ca", "tags": "111010011010001111101001000000111001010101100100101101010011110010001110222112122122121111221112111212121121212122121122212221212111212212121221111111111111111111", "positions_angstrom": [[2.656, 5.755, 10.188], [4.002, 4.006, 11.841], [4.989, 0.212, 10.096], [3.048, 6.274, 8.69], [5.91, 5.917, 10.089], [3.704, 4.766, 6.225], [3.866, 1.414, 7.735], [4.102, 2.7, 12.823], [3.802, 1.284, 12.088], [5.513, 8.206, 5.61], [3.454, 7.263, 15.254], [8.765, 9.824, 6.543], [5.03, 0.634, 8.552], [2.208, 0.648, 5.786], [2.991, 10.492, 11.576], [5.476, 2.756, 13.654], [5.642, 7.236, 9.233], [10.248, 8.276, 12.519], [8.432, 1.366, 10.083], [8.962, 6.721, 6.734], [1.65, 9.843, 18.079], [8.94, 5.704, 8.014], [10.147, 10.12, 5.698], [0.556, 10.066, 16.876], [7.987, 1.631, 8.529], [7.657, 6.452, 5.763], [0.04, 3.918, 9.171], [5.44, 9.821, 7.66], [5.764, 9.775, 6.053], [8.961, 4.293, 8.81], [3.958, 9.189, 11.782], [5.429, 9.565, 11.177], [0.588, 1.441, 9.12], [3.611, 1.467, 6.135], [2.461, 5.691, 5.622], [4.714, 6.86, 16.208], [8.666, 0.412, 7.732], [8.959, 1.637, 11.609], [1.766, 6.825, 7.868], [1.082, 10.421, 9.281], [6.324, 6.992, 7.807], [8.048, 4.338, 10.115], [2.593, 4.522, 11.246], [6.371, 1.542, 8.602], [6.106, 6.777, 6.202], [7.914, 2.234, 12.591], [8.414, 3.063, 7.88], [5.112, 5.533, 5.799], [2.512, 10.513, 10.017], [1.471, 6.856, 6.26], [6.172, 8.477, 10.146], [0.159, 9.545, 10.298], [4.819, 0.511, 5.458], [2.349, 4.866, 15.517], [8.879, 8.308, 7.139], [1.568, 4.87, 12.492], [3.632, 4.993, 7.845], [3.628, 3.132, 5.812], [0.593, 0.954, 16.14], [10.314, 2.537, 11.432], [0.227, 9.672, 11.977], [8.247, 6.625, 11.287], [1.202, 9.896, 6.205], [1.726, 8.403, 5.725], [7.194, 5.445, 10.99], [1.096, 9.805, 7.809], [4.09, 7.516, 8.888], [7.354, 10.024, 5.726], [6.637, 4.783, 12.287], [2.126, 3.184, 10.441], [0.646, 2.743, 10.06], [10.402, 6.494, 5.992], [4.029, 10.065, 23.285], [9.286, 10.06, 23.298], [5.175, 1.312, 23.719], [3.0, 10.196, 19.589], [1.591, 6.484, 17.872], [0.249, 3.06, 21.901], [9.333, 8.368, 19.899], [5.501, 6.564, 21.9], [5.172, 4.815, 23.715], [4.145, 8.322, 19.879], [4.025, 6.562, 23.285], [8.031, 3.06, 21.714], [5.566, 1.314, 18.145], [1.366, 1.312, 22.183], [6.832, 4.829, 20.066], [0.24, 8.146, 18.56], [0.308, 3.255, 14.805], [8.131, 6.559, 19.624], [0.252, 10.062, 21.902], [8.027, 6.564, 21.714], [1.731, 1.338, 20.062], [9.336, 4.624, 19.762], [4.127, 4.925, 19.663], [1.361, 8.311, 22.179], [5.638, 4.782, 18.323], [2.892, 2.988, 19.511], [6.871, 8.34, 20.05], [2.735, 1.317, 23.658], [1.634, 6.719, 15.824], [-0.072, 8.306, 23.713], [3.057, 6.639, 19.589], [5.171, 8.312, 23.716], [6.482, 9.788, 12.336], [2.926, 2.814, 13.92], [7.99, 1.312, 23.676], [5.64, 8.473, 18.411], [4.026, 3.062, 23.287], [1.513, 3.182, 17.889], [2.774, 6.559, 21.696], [9.315, 1.444, 19.31], [1.363, 4.81, 22.18], [2.78, 10.073, 21.698], [4.31, 3.121, 17.934], [5.506, 10.065, 21.906], [8.127, 2.953, 19.644], [9.602, 6.519, 18.136], [2.732, 4.813, 23.654], [9.283, 3.058, 23.297], [0.246, 6.559, 21.897], [9.741, 3.825, 16.976], [7.986, 8.313, 23.671], [6.617, 4.813, 22.196], [-0.072, 4.809, 23.715], [6.862, 3.132, 18.074], [2.779, 3.06, 21.697], [9.462, 0.189, 12.211], [2.732, 8.314, 23.648], [1.612, 4.837, 20.012], [8.33, 10.214, 19.512], [6.74, 6.572, 18.215], [9.281, 6.558, 23.296], [-0.034, 5.934, 14.888], [7.985, 4.811, 23.67], [8.035, 10.07, 21.715], [0.288, 4.834, 18.478], [-0.067, 1.309, 23.718], [1.585, 8.159, 20.045], [6.621, 1.313, 22.2], [4.172, 1.39, 19.714], [5.506, 3.062, 21.907], [6.616, 8.313, 22.197], [6.946, 10.109, 18.046], [9.972, 6.128, 12.678], [6.86, 1.287, 20.047], [5.442, 1.294, 16.167], [1.636, 10.284, 12.448], [9.684, 9.747, 17.744], [0.53, 2.629, 16.506], [9.54, 4.451, 15.32], [4.193, 6.914, 17.802], [5.285, 5.332, 16.212], [7.062, 3.524, 13.367], [8.232, 8.789, 11.269], [1.709, 4.043, 14.12], [0.752, 8.603, 16.138], [8.081, 4.299, 14.51], [5.953, 10.078, 15.013], [5.724, 8.141, 16.195], [4.39, 10.066, 18.066], [4.356, 3.288, 15.708]]}, "run_times": ["melt and quench of 2 cells with the learned potential PET-MAD, 64 runs (162 atoms): 1,917 to 4,628 s each on 4 vCPUs (AMD EPYC, Intel Xeon).", "r²SCAN relaxation, 128 runs (162 atoms): 103 to 1,247 s each on 16 vCPUs (AMD EPYC, Intel Xeon).", "HSE06 single point, 4 runs (162 atoms): 404 to 486 s each on 16 vCPUs (AMD EPYC)."]}